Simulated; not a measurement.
{"formula": "C5H5Br2N3", "space_group": "Pbcn", "property": "Bader charges", "method": {"name": "r²SCAN+rVV10, with Bader's analysis of the density", "program": "our DFT code", "known_error": "In our tests on over 100 crystals, our DFT code's and VASP's mean charges of an element differed by 0.01 e in the median, and by about 0.3 e at most, in perchlorates, where our DFT code's match a calculation with all the electrons."}, "notes": ["Sites are numbered by element in the order of the structure's list, and are given only where an element's atoms differ by 0.05 e or more.", "A Bader charge is not an oxidation state: in a salt it's usually smaller, and in an alloy it also counts how the atoms share the space.", "Our own script averages the atoms' charges, and gives any maximum of the density on a bond between two like atoms of a non-metal or metalloid to those atoms.", "The remaining notes are on the crystal's structure and ground state.", "In a crystal of molecules, the gap in r²SCAN+rVV10 was typically 35 to 45% narrower than by G₀W₀ in our tests."], "structure": {"cell": {"a": 12.134, "b": 11.79, "c": 4.843}, "sites": [["C", "4c", 0, 0.1524, 0.25], ["C", "8d", 0.0662, 0.3306, 0.0746], ["C", "8d", 0.0706, 0.2118, 0.0787], ["H", "4c", 0, 0.0606, 0.25], ["H", "8d", 0.0969, 0.4734, 0.8601], ["H", "8d", 0.1696, 0.3571, 0.7497], ["N", "4c", 0, 0.3867, 0.25], ["N", "8d", 0.1295, 0.3961, 0.9059], ["Br", "8d", 0.1696, 0.1339, 0.8417]], "relaxed_in": "r²SCAN+rVV10", "starting_structure": "a measured one from the Crystallography Open Database"}, "values": {"mean_charges_e": {"C": 0.42, "H": 0.38, "N": -1.29, "Br": -0.08}, "charges_of_unlike_sites_e": {"C1": 0.05, "C2": 1.11, "C3": -0.07, "H1": 0.1, "H2": 0.47, "H3": 0.44, "N1": -1.34, "N2": -1.27}, "mean_basin_volumes_Å3": {"C": 8.6, "H": 3.7, "N": 14.9, "Br": 33.3}}, "ground_state": {"method": "r²SCAN+rVV10", "program": "our DFT code", "energy_above_hull_meV_per_atom": 231, "magnetic_order": "none"}, "run_times": {"this_property": ["Our DFT code, r²SCAN+rVV10 single point with Bader charges (60 atoms, 72 k-points): 23 s on 16 vCPUs (AMD EPYC)."]}}